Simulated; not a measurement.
{"formula": "Mg2TiSnO6", "space_group": "R3", "property": "lattice thermal conductivity", "of": {"temperature_K": 600}, "method": {"name": "the phonons' Boltzmann equation with three-phonon, four-phonon and isotope scattering, and wave-like tunnelling between branches, on forces from r²SCAN", "program": "The DFT code, phono3py 4.13 and FourPhonon 1.3, with our own scripts for the force constants", "known_error": "In our test of r²SCAN near 300 K on 44 crystals that are bonded in three dimensions, it lay typically 13% above single crystals' measured values and 50% above polycrystals', and one in ten was off by a factor of 2."}, "notes": ["The crystal is taken as perfectly ordered, and any mixing of its elements on one kind of site, as in a solid solution, would usually lower the conductivity, and greatly if their masses differ widely.", "The conductivity is a mean over directions, for the perfect lattice as it is at 0 K, whether or not that survives to this temperature.", "The force constants were fitted to the forces in 142 randomly displaced supercells, with Born charges found by perturbation theory with r²SCAN.", "The strongest bonds set the cubic forces' share, which says little of a loosely held atom.", "The carriers' medians are weighted by the heat that each mode carries, and that of the free path needn't be the product of the other two. These medians follow whichever modes still carry the heat, so more scattering can raise them.", "Branches are counted from the lowest at each wavevector.", "The phonons' mesh has 1,089 wavevectors, and a listed mode's share of the heat is that of all its equivalent wavevectors together. The modes nearest Γ also stand for the longer waves that the mesh misses, so their shares, and those of the lowest frequencies, depend on the mesh.", "Tunnelling between branches is in the conductivity, and is left out of the shares of the heat and of the medians.", "An element's sites are numbered in the order in which the structure lists them.", "Wavevectors q are in the reciprocal axes of the conventional cell.", "The values leave out spin–orbit coupling.", "The remaining notes are on the crystal's structure and ground state.", "In a wide-gap oxide of Ti, V, Nb, Ta, Mo or W, the gap in r²SCAN is typically 0 to 15% below the measured edge of absorption, by our tests."], "structure": {"cell": {"a": 5.155, "c": 13.848}, "sites": [["Mg", "3a", 0, 0, 0], ["Mg", "3a", 0, 0, 0.4967], ["Ti", "3a", 0, 0, 0.209], ["Sn", "3a", 0, 0, 0.7086], ["O", "9b", 0.0378, 0.3447, 0.2716], ["O", "9b", 0.042, 0.6754, 0.7741]], "relaxed_in": "r²SCAN", "starting_structure": "a calculated one from the Alexandria database"}, "values": {"conductivity_W_per_m_K": 4.9, "conductivity_by_axis_W_per_m_K": {"a": 4.8, "b": 4.8, "c": 5.1}, "isotopically_pure_conductivity_W_per_m_K": 4.9, "conductivity_in_100_nm_grains_W_per_m_K": 3.7, "frequency_below_which_heat_is_carried_in_100_nm_grains_cm-1": {"50%": 96, "90%": 304}, "percent_of_heat_by_the_lowest_three_branches_in_100_nm_grains": 83, "lattice_thermal_diffusivity_mm2_per_s": 1.4, "isochoric_heat_capacity_MJ_per_m3_K": 3.59, "heat_carriers": {"median_free_path_nm": 29, "median_speed_km_per_s": 4.3, "median_lifetime_ps": 5.2, "percent_of_heat_capacity_that_carries_half_the_heat": 0.42}, "frequency_below_which_heat_is_carried_cm-1": {"50%": 81, "90%": 217}, "percent_of_heat_by_frequency_cm-1": {"0 to 50": 22, "50 to 100": 42, "100 to 150": 23, "150 to 200": 2, "200 to 250": 3, "250 to 300": 1, "300 to 350": 3, "over 350": 5}, "percent_of_heat_by_branch": {"1": 26, "2": 34, "3": 28, "4": 1, "5": 1, "6": 1, "7 to 30": 9}, "modes_that_carry_the_most_heat": [{"branch": 3, "at": "q = (1/11, 0, 0)", "equivalent_wavevectors": 6, "frequency_cm-1": 55, "speed_km_per_s": 8.0, "lifetime_ps": 15, "percent_of_heat": 7.8}, {"branch": 2, "at": "q = (1/11, 0, 1/3)", "equivalent_wavevectors": 6, "frequency_cm-1": 48, "speed_km_per_s": 4.5, "lifetime_ps": 30, "percent_of_heat": 5.0}, {"branch": 3, "at": "q = (0, 0, 1/3)", "equivalent_wavevectors": 2, "frequency_cm-1": 62, "speed_km_per_s": 7.5, "lifetime_ps": 20, "percent_of_heat": 4.4}, {"branch": 2, "at": "q = (1/11, 0, 0)", "equivalent_wavevectors": 6, "frequency_cm-1": 32, "speed_km_per_s": 4.7, "lifetime_ps": 23, "percent_of_heat": 4.2}, {"branch": 1, "at": "q = (1/11, 0, 0)", "equivalent_wavevectors": 6, "frequency_cm-1": 29, "speed_km_per_s": 4.3, "lifetime_ps": 26, "percent_of_heat": 4.0}, {"branch": 1, "at": "q = (0, 1/11, 1/3)", "equivalent_wavevectors": 6, "frequency_cm-1": 47, "speed_km_per_s": 4.3, "lifetime_ps": 21, "percent_of_heat": 3.4}, {"branch": 3, "at": "q = (1/11, 0, 1/3)", "equivalent_wavevectors": 6, "frequency_cm-1": 83, "speed_km_per_s": 7.4, "lifetime_ps": 5.2, "percent_of_heat": 2.4}, {"branch": 2, "at": "q = (0, 1/11, 1/3)", "equivalent_wavevectors": 6, "frequency_cm-1": 49, "speed_km_per_s": 4.5, "lifetime_ps": 13, "percent_of_heat": 2.2}], "heat_capacity_weighted_anharmonic_linewidth_percent_of_frequency": 3.5, "cubic_forces_at_classical_thermal_displacements_percent_of_harmonic": 20, "four_phonon_percent_of_heat_carrying_phonons_scattering": 6, "tunnelling_percent_of_conductivity": 15}, "ground_state": {"method": "r²SCAN", "program": "dft", "energy_above_hull_meV_per_atom": 30, "magnetic_order": "none"}, "notes_on_the_results": {"notes": ["The conductivity would be 6% higher without four-phonon scattering, and unchanged in the relaxation-time approximation.", "Our own correction for the longest sound waves, which phono3py's mesh samples poorly, gives 14% of the conductivity.", "The grains' walls are taken to scatter every phonon. The conductivity in grains includes 0.73 W/(m K) of tunnelling, which was calculated again with the walls' scattering added to the modes' widths.", "Tunnelling isn't calculated again for the mean values without four-phonon scattering and with one isotope of each element, but is held at 0.73 W/(m K).", "By the fitted force constants, the lowest optical mode at Γ is 213 cm⁻¹, moving the atoms mostly along c, with 40% of its kinetic energy on Sn, 32% on Mg (26% on Mg1), 18% on O (11% on O2) and 10% on Ti; and the lowest mode of the waves that double the cell, at q = (0, 1/2, 1), is 128 cm⁻¹, with 67% of its kinetic energy on Sn and 15% on O. A mode can be low because its atoms are heavy, so these shares needn't show which atom is held most loosely.", "A separate calculation of its harmonic spectrum, by frozen waves, found no imaginary mode at its own wavevectors."]}, "run_times": {"this_property": ["Drawing of randomly displaced supercells: 1 s on 4 vCPUs (Intel Xeon).", "r²SCAN single point, 144 runs: from 7 s (30 atoms, 12 k-points) to 22 s (50 atoms, 9 k-points) on 4 vCPUs (AMD EPYC), summing to 38 min.", "r²SCAN single point, 2 runs (50 atoms, 12 k-points): 10 s each on 16 vCPUs (AMD EPYC).", "r²SCAN DFPT permittivity and Born charges with their ground state (10 atoms, 98 k-points, further k-points of its own for the field's response): 9 s on 16 vCPUs (AMD EPYC).", "phono3py and FourPhonon, phonon Boltzmann transport with three-phonon scattering and randomly sampled four-phonon processes, after a fit of force constants to given forces (10 atoms, 1,089 three-phonon q-points): 5.1 min on 16 vCPUs (AMD EPYC).", "Together these used 4.0 vCPU-hours."]}}